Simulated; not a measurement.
{"what": "The passage of one Mg atom through monolayer h-BN with a 21.8° tilt boundary of pentagons and heptagons, with N–N bonds.", "series": ["Metals through monolayer h-BN with a 21.8° tilt boundary of pentagons and heptagons, with N–N bonds (the metal changes)", "Mg through openings in monolayer h-BN (the opening changes)"], "method": "Plane-wave PAW DFT in our DFT code, with a smooth cutoff about 510 eV, Gaussian smearing of 0.01 eV, a dipole correction and a search for lower electronic states at each minimum and top. Structures, and every value that names no other method, are from r²SCAN+rVV10 on Γ alone, at its own lattice constant. The values of HSE06+rVV10, rev-vdW-DF2, RPBE are single points at those structures, and not their own minima or saddles. HSE06's rVV10 has our DFT code's own fitted damping. RPBE has no dispersion. The periodic cell is neutral, with one guest, and the sheet free-standing, with no substrate, metal film or field. Energies are static, with no zero-point or thermal terms, and with collinear spin and no spin–orbit coupling.", "search": "The learned potential PET-MAD-S 1.6 proposed the structures: it dropped the atom on up to ten spots of each face (or of one, where they're alike) and put it at 16 random places in the sheet, all within 2.3 Å of the defect's middle, and relaxed 9 ways through, of which 3 had their minima relaxed in DFT. The minima and tops given here were then relaxed in r²SCAN+rVV10, with every atom free and the cell fixed, the tops by a climbing elastic band. The atom was also dropped into the widest channel in r²SCAN+rVV10 itself. The path is the lowest over all those hops, which may be joined through copies by symmetry. Hops that looked far lower than the highest weren't climbed. No path was tried on which the atom stays behind in place of one of the sheet's, so a lower route may exist.", "lab_check": "The barriers are unchecked, as we found no measured one for a metal's passage through a known opening. Against related measurements, mostly on supported sheets or bulk crystals, r²SCAN+rVV10 missed two of our marks. Taking a top under the free atom's energy plus 0.3 eV as passable, it gave 4 of 5 reported outcomes (3 of them inferred with DFT's help), but not the only one that was blocked, Au at bilayer silica. For K on graphene it gave a binding 46% (0.46 eV) stronger, and a height just over 7% lower, than those on graphite, against marks of 25% and 7%. It met our marks on 6 bond lengths in graphene's holes (1.2% off on average; 4 are EXAFS fits of N-doped carbon powders) and on adatoms' sites and magnetism (5 of 6 right, but not Co's site).", "known_errors": "The search can miss a lower path or minimum. A second one, with other random starts and twice the effort, moved 5 of 58 random cases' barriers by over 0.1 eV: one down by 0.4 eV (53%), and four up by 8 to 14%. Another learned potential led DFT to a barrier over 0.1 eV lower in 2 of 27 (by 4 to 5%), and to such a deeper minimum in 1 of 28 (by 7% of its binding). Cells about twice as large moved 10 barriers by 0.05 eV on average (1.5% of their mean, but 45% of the smallest), and their binding energies by up to 7%, though the cases that depend most on the k-mesh weren't among them. In 4 cases VASP, on the same structures, differed by up to 0.02 eV in the barrier (at most 8%) and up to 0.13 eV in the binding energy (29% of that one).", "definitions": "A minimum counts if the guest has pulled none of the sheet's atoms from its place and lies within 3.1 Å of the defect's axis, or else only where no other was found. A landing is the lowest such one that an atom dropped from that side relaxed into, which can lie within the sheet, or at which the proposed paths stopped at over 0.5 Å from the middle on that side, if the way from there has the same top. A barrier is the path's top over that landing, so it leaves out the energy to get away again afterwards. The binding energy is the free atom's and the empty sheet's, less that of the deepest minimum that counts, which needn't lie on the path. A height is over the sheet's middle plane, as that lies about the atom. The solid metal is hcp Mg.", "empty_sheet": {"cell": "B48N48", "unstrained_lattice_constant_A": 2.499, "faces_are_alike": false, "widest_straight_channel_radius_to_the_nuclei_A": 1.58, "buckling_A": 2.12, "cell_moment_muB": {"r²SCAN+rVV10": 0.0, "HSE06+rVV10": 0.0, "rev-vdW-DF2": 0.0, "RPBE": 0.0}, "highest_filled_and_lowest_empty_level_from_the_upper_vacuum_eV": {"r²SCAN+rVV10": [-5.38, -2.06], "HSE06+rVV10": [-5.95, -1.81]}, "about": "The cell holds two opposed boundaries, 9.7 Å apart, and its sides were relaxed before the guest came. The second has the other element's like bonds, and the levels can be its."}, "free_atom_moment_muB": {"r²SCAN+rVV10": 0.0, "HSE06+rVV10": 0.0, "rev-vdW-DF2": 0.0, "RPBE": 0.0}, "outcome": "The highest hop stays outside the sheet, on one face, so the crossing itself is easier than the barrier.", "energies": {"barrier_from_above_eV": {"r²SCAN+rVV10": 1.72, "HSE06+rVV10": 2.14, "rev-vdW-DF2": 1.83, "RPBE": 1.88}, "barrier_from_below_eV": {"r²SCAN+rVV10": 2.05, "HSE06+rVV10": 1.98, "rev-vdW-DF2": 1.78, "RPBE": 2.08}, "binding_energy_eV": {"r²SCAN+rVV10": 0.51, "HSE06+rVV10": 0.04, "rev-vdW-DF2": 0.16, "RPBE": 0.15}, "top_over_the_free_atom_eV": {"r²SCAN+rVV10": 1.54, "HSE06+rVV10": 1.94, "rev-vdW-DF2": 1.62, "RPBE": 1.93}, "deepest_minimum_over_the_solid_metal_eV": {"r²SCAN+rVV10": 1.3}, "top_over_the_solid_metal_eV": {"r²SCAN+rVV10": 3.35}, "deepest_minimum_over_an_adatom_on_the_perfect_sheet_eV": {"r²SCAN+rVV10": -0.37, "HSE06+rVV10": 0.12, "rev-vdW-DF2": -0.01, "RPBE": -0.2}, "top_over_an_adatom_on_the_perfect_sheet_eV": {"r²SCAN+rVV10": 1.68, "HSE06+rVV10": 2.1, "rev-vdW-DF2": 1.77, "RPBE": 1.88}}, "agreement": {"barrier_from_above": "The 4 functionals span 0.42 eV (24% of r²SCAN+rVV10's value), and agree on the sign.", "binding_energy": "The 4 functionals span 0.47 eV (92% of r²SCAN+rVV10's value), and agree on the sign.", "top_over_the_free_atom": "The 4 functionals span 0.40 eV (26% of r²SCAN+rVV10's value), and agree on the sign."}, "rates": {"about": "log₁₀ of the passages a second of an atom at the upper landing, by Arrhenius's law with an assumed, and not calculated, attempt frequency of 10¹³ per second. It leaves out getting away on the far side, and the atom's leaving by easier ways.", "at_100_C": {"r²SCAN+rVV10": -10.2, "HSE06+rVV10": -15.9, "rev-vdW-DF2": -11.7, "RPBE": -12.4, "spread_in_decades": 5.7}, "at_400_C": {"r²SCAN+rVV10": 0.1, "HSE06+rVV10": -3.0, "rev-vdW-DF2": -0.7, "RPBE": -1.1, "spread_in_decades": 3.1}}, "landing_from_above": {"height_A": 3.41, "nearest_neighbours_A": {"N": [3.61, 3.62], "B": [3.73, 3.75]}, "guest_hirshfeld_moment_muB": 0.0, "guest_bader_charge_e": 0.08, "largest_move_of_a_sheet_atom_A": 0.07, "cell_moment_muB": {"r²SCAN+rVV10": 0.0, "HSE06+rVV10": 0.0, "rev-vdW-DF2": 0.0, "RPBE": 0.0}, "highest_filled_and_lowest_empty_level_from_the_upper_vacuum_eV": {"r²SCAN+rVV10": [-4.82, -2.08], "HSE06+rVV10": [-5.03, -1.84]}}, "landing_from_below": {"height_A": -1.58, "nearest_neighbours_A": {"N": [1.9, 1.9]}, "guest_hirshfeld_moment_muB": 0.0, "guest_bader_charge_e": 1.71, "sheet_bonds_opened": ["N–N from 1.43 to 2.72 Å"], "largest_move_of_a_sheet_atom_A": 1.24, "cell_moment_muB": {"r²SCAN+rVV10": 0.0, "HSE06+rVV10": 0.0, "rev-vdW-DF2": 0.0, "RPBE": 0.0}, "highest_filled_and_lowest_empty_level_from_the_upper_vacuum_eV": {"r²SCAN+rVV10": [-5.31, -2.88], "HSE06+rVV10": [-5.97, -3.0]}}, "top_of_the_path": {"height_A": 2.32, "nearest_neighbours_A": {"N": [2.08]}, "guest_hirshfeld_moment_muB": 0.49, "guest_bader_charge_e": 0.64, "largest_move_of_a_sheet_atom_A": 0.66, "cell_moment_muB": {"r²SCAN+rVV10": 0.0, "HSE06+rVV10": 0.0, "rev-vdW-DF2": 0.0, "RPBE": 0.0}, "highest_filled_and_lowest_empty_level_from_the_upper_vacuum_eV": {"r²SCAN+rVV10": [-3.65, -3.31], "HSE06+rVV10": [-3.95, -3.23]}, "energy_of_bending_the_sheet_alone_eV": 1.64}, "path": {"about": "From above to below, in r²SCAN+rVV10. Energies count from the landing from above, and the images' include the smearing's entropy.", "steps": [{"minimum_eV": 0.0, "height_A": 3.41, "nearest_neighbours_A": {"N": [3.61, 3.62], "B": [3.73, 3.75]}}, {"hop": "climbed", "top_eV": 1.72, "images_height_A": [3.41, 3.4, 3.08, 2.32, 2.0, 1.98, 1.41, 1.17, 1.18], "images_eV": [0.0, 0.0, 0.08, 1.72, 1.17, 1.16, 0.67, 0.48, 0.47], "images_cell_moment_muB": [0.0, 0.0, 0.0, 0.0, 0.0, 0.0, 0.0, 0.0, 0.0]}, {"minimum_eV": 0.47, "height_A": 1.18, "nearest_neighbours_A": {"N": [1.88, 2.04, 2.14], "B": [2.21, 2.39, 2.42]}}, {"hop": "climbed", "top_eV": 1.52, "images_height_A": [1.18, 1.11, 0.03, -1.14, -1.28, -1.28], "images_eV": [0.47, 0.61, 1.52, 0.33, 0.09, 0.07], "images_cell_moment_muB": [0, 0, 0, 0, 0, 0]}, {"minimum_eV": 0.07, "height_A": -1.28, "nearest_neighbours_A": {"N": [1.91, 1.95, 2.31], "B": [2.35, 2.38, 2.39]}}, {"hop": "not climbed, as it looked far lower than the highest"}, {"minimum_eV": -0.33, "height_A": -1.58, "nearest_neighbours_A": {"N": [1.9, 1.9]}}], "crosses_this_far_from_the_axis_A": 0.6, "higher_paths_tops_eV": [2.0]}, "structures": {"about": "Cartesian positions in Å, from r²SCAN+rVV10, of the guest and of 24 of the sheet's atoms about its way.", "cell": [[13.253, 0.0, 0.0], [0.0, 19.338, 0.0], [0.0, 0.0, 14.0]], "empty": ["N -3.33 2.40 -0.68", "B -2.83 1.11 -0.91", "N -1.46 0.71 -0.86", "N 0.97 1.36 -0.62", "B -0.44 1.68 -0.63", "B -0.01 4.13 -0.19", "N -0.94 3.06 -0.43", "B -2.35 3.40 -0.40", "B 1.88 2.52 -0.53", "B 3.79 -1.11 -0.91", "B -2.35 -3.40 -0.40", "N -0.94 -3.06 -0.43", "N 2.93 0.00 -1.04", "B -0.01 -4.13 -0.19", "N -1.46 -0.71 -0.86", "B -0.44 -1.68 -0.63", "N 0.97 -1.36 -0.62", "B 1.54 0.00 -0.78", "N 1.41 -3.86 -0.24", "B 1.88 -2.52 -0.53", "N 3.30 -2.40 -0.68", "N -3.33 -2.40 -0.68", "B -2.83 -1.11 -0.91", "N -3.70 0.00 -1.04"], "landing_from_above": ["Mg -2.18 -0.10 2.57", "N -3.33 2.39 -0.64", "B -2.83 1.11 -0.91", "N -1.46 0.72 -0.88", "N 0.97 1.36 -0.60", "B -0.44 1.68 -0.61", "B -0.01 4.13 -0.12", "N -0.94 3.05 -0.39", "B -2.35 3.40 -0.35", "B 1.88 2.52 -0.48", "B 3.79 -1.10 -0.94", "B -2.35 -3.41 -0.47", "N -0.94 -3.06 -0.49", "N 2.93 0.01 -1.04", "B -0.01 -4.13 -0.24", "N -1.46 -0.71 -0.91", "B -0.44 -1.68 -0.68", "N 0.97 -1.36 -0.66", "B 1.54 0.00 -0.78", "N 1.41 -3.86 -0.30", "B 1.88 -2.52 -0.58", "N 3.30 -2.39 -0.73", "N -3.33 -2.40 -0.75", "B -2.83 -1.10 -0.96", "N -3.70 0.01 -1.07"], "landing_from_below": ["Mg -0.38 0.01 -2.66", "N -3.31 2.34 -0.61", "B -2.79 1.23 -1.38", "N -1.47 1.36 -1.91", "N 0.90 1.40 -0.97", "B -0.54 1.93 -1.04", "B -0.01 4.12 -0.02", "N -0.95 3.08 -0.26", "B -2.37 3.37 -0.23", "B 1.86 2.54 -0.68", "B 3.79 -1.11 -0.97", "B -2.37 -3.37 -0.25", "N -0.95 -3.09 -0.28", "N 2.91 0.00 -1.07", "B -0.01 -4.13 -0.04", "N -1.47 -1.36 -1.93", "B -0.54 -1.93 -1.05", "N 0.90 -1.40 -0.98", "B 1.49 0.00 -0.98", "N 1.40 -3.85 -0.27", "B 1.86 -2.54 -0.69", "N 3.29 -2.41 -0.79", "N -3.31 -2.34 -0.63", "B -2.79 -1.23 -1.40", "N -3.60 0.00 -1.42"], "top_of_the_path": ["Mg -1.13 -0.36 1.57", "N -3.32 2.33 -0.19", "B -2.81 1.05 -0.41", "N -1.43 0.70 -0.20", "N 0.95 1.39 -0.61", "B -0.44 1.73 -0.38", "B 0.00 4.17 -0.10", "N -0.93 3.09 -0.23", "B -2.35 3.39 -0.09", "B 1.87 2.55 -0.53", "B 3.78 -1.09 -0.89", "B -2.36 -3.47 -0.74", "N -0.93 -3.16 -0.76", "N 2.92 0.02 -1.02", "B 0.00 -4.20 -0.41", "N -1.44 -0.83 -1.24", "B -0.45 -1.78 -0.90", "N 0.94 -1.38 -0.72", "B 1.51 0.01 -0.81", "N 1.40 -3.88 -0.39", "B 1.87 -2.53 -0.61", "N 3.30 -2.38 -0.70", "N -3.34 -2.43 -1.00", "B -2.82 -1.12 -1.10", "N -3.66 0.00 -0.83"]}, "run_times": ["relaxation with r²SCAN+rVV10 in our DFT code (2 atoms): 4 s on 8 vCPUs (AMD EPYC).", "starting structures, relaxed by the learned potential PET-MAD-S 1.6 (96 atoms): 104 s on 4 vCPUs (AMD EPYC).", "relaxation with r²SCAN+rVV10 in our DFT code (96 atoms): 42 s on 16 vCPUs (AMD EPYC).", "r²SCAN+rVV10 relaxations in our DFT code, with searches for lower electronic states, 17 runs (96 to 97 atoms): 32 to 479 s each on 16 vCPUs (AMD EPYC, Intel Xeon).", "a search for resting places and paths, by the learned potential PET-MAD-S 1.6 (97 atoms): 1,693 s on 8 vCPUs (AMD EPYC).", "r²SCAN+rVV10 climbing elastic band in our DFT code, with a search for lower electronic states at its top, 15 runs (97 atoms): 385 to 4,802 s each on 16 vCPUs (AMD EPYC, Intel Xeon).", "single points in our DFT code, with searches for lower electronic states, by r²SCAN+rVV10, rev-vdW-DF2, RPBE, 5 runs (1 to 97 atoms): 58 to 408 s each on 16 vCPUs (AMD EPYC, Intel Xeon).", "HSE06+rVV10 single point in our DFT code, started from r²SCAN+rVV10's, with searches for lower electronic states, 3 runs (97 atoms): 22 to 34 s each on one H100.", "single points in our DFT code, with searches for lower electronic states, by r²SCAN+rVV10 (96 atoms): 107 s on 16 vCPUs (Intel Xeon).", "HSE06+rVV10 single point in our DFT code, started from r²SCAN+rVV10's, with searches for lower electronic states, 2 runs (1 to 96 atoms): 15 to 18 s each on one H200.", "r²SCAN+rVV10 relaxation of the solid metal in our DFT code (2 atoms): 10 s on 8 vCPUs (AMD EPYC)."]}